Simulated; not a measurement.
{"formula": "Cr2Al3", "space_group": "P4_132", "property": "orbital make-up of the electronic states", "method": {"name": "r²SCAN, with Löwdin's projections of the states", "program": "our DFT code", "known_error": "In our tests on 61 crystals, our DFT code and VASP agreed within 0.05 eV on a centre and 1 point on a share nine times in ten, but another choice of orbitals often changes a share by 10 to 60% of itself, and typically moves a centre by 0.1 eV, or by 0.3 for an early metal's d and 0.7 for a metal's p."}, "notes": ["Our DFT code projects the states on free atoms' orbitals, made orthogonal by Löwdin's method, and our own script averages over energy, so counts and shares are approximate.", "A shell's centre is the mean energy of the middle 80% of its filled states, over all its element's atoms, and its marks are the means around their 10% and 90% points. Its count includes its share of the bonds, so a formally empty shell has one too.", "Energies are from the Fermi level, and states are counted down to −17 eV. A shell may have gaps between its marks, so its centre is a mean and needn't be a level. Weight in a distant band can pull a mark far out, and the centre too.", "Densities of states are of both spins, and are converged to about 5%, except beside narrow peaks and in dips. Those at the Fermi level are averaged over about 0.1 eV, so beside a steep edge they take in its tail.", "The rest of the states lies in shells that aren't named, such as most elements' outer s, or in no orbital, as between the atoms. Most metals' empty p shells aren't projected on, so their neighbours' counts and shares take in part of that weight.", "The remaining notes are on the crystal's structure and ground state.", "r²SCAN puts the magnetic metals Cr, Fe and Co too low in energy beside many of their compounds, so one that has been made can seem unstable, most of all where that element is among its competing phases.", "r²SCAN can give a metal moments that are too large, or that the real one lacks, and can choose the wrong order."], "structure": {"cell": {"a": 6.62}, "sites": [["Cr", "8c", 0.0689, 0.0689, 0.0689], ["Al", "12d", 0.125, 0.2046, 0.4546]], "relaxed_in": "r²SCAN", "starting_structure": "a guess, made by putting other elements into another crystal's structure, and relaxing or resizing it with learned potentials"}, "values": {"filled_shells": {"Cr 3d": {"electrons_per_atom": 5.2, "centre_eV": -2.16, "lower_mark_eV": -4.2, "upper_mark_eV": -0.7}, "Al 3p": {"electrons_per_atom": 2.2, "centre_eV": -4.07, "lower_mark_eV": -8.0, "upper_mark_eV": -1.0}}, "states_at_the_fermi_level_per_eV_per_atom": 0.33, "mean_states_per_eV_per_atom_in_ranges_from_the_fermi_level": {"−1.5 to 0 eV": 0.62, "−0.3 to 0 eV": 0.58, "0 to 0.3 eV": 0.33, "0 to 1.5 eV": 0.53}, "shares_at_the_fermi_level_percent": {"Cr 3d": 57, "Al 3p": 26, "the rest": 17}, "states_at_the_fermi_level_per_eV_per_atom_of_its_element": {"Cr 3d": 0.47, "Al 3p": 0.14}}, "ground_state": {"method": "r²SCAN", "program": "our DFT code", "energy_above_hull_meV_per_atom": 91, "magnetic_order": "antiferromagnetic"}, "notes_on_the_results": {"notes": ["Within 1.5 eV of the Fermi level the density of states, per eV and atom and averaged over about 0.1 eV, is highest (1.06) at −1.45 eV. Within 1.5 eV of the Fermi level it is lowest (0.22) at +0.55 eV."]}, "run_times": {"this_property": ["Our DFT code, r²SCAN single point with density of states (20 atoms, 6×6×6 k-mesh, 10×10×10 k-mesh for the density of states, spin-polarised): 72 s on 16 vCPUs (AMD EPYC)."]}}